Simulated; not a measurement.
{"formula": "RbMnSeCl6", "space_group": "P1", "property": "refractive index and optical absorption", "method": {"name": "r²SCAN+U+rVV10 by independent particles, moved to HSE06's gap, without excitons, local fields, phonons or spin–orbit coupling", "program": "dft", "known_error": "We have no test on magnets, and in our tests on 54 other crystals with direct gaps over 1.2 eV, it missed the refractive index measured below the gap by 3% on average."}, "notes": ["HSE06 can hold up moments and open a false gap in a compound that is really a metal, as many with one d electron or a mixed valence are.", "The onsets share the error of HSE06's gap. In our tests on 44 magnetic insulators of 3d metals, HSE06 missed the measured gap, mostly an edge of absorption, by 0.7 eV on average, and was usually too wide.", "Coordinates of k are in the reciprocal axes of the conventional cell.", "The remaining notes are on the crystal's structure and ground state.", "In our tests on five chlorides and bromides, the gap in r²SCAN with a U was up to 1.5 eV too narrow.", "r²SCAN+U+rVV10 can choose the wrong magnetic order, or give one to a crystal that really has none."], "caution": "Some of these results are doubtful; see the notes after them.", "values": {"refractive_index_at_long_wavelengths": 2.03, "electronic_permittivity": 4.1, "refractive_index_at_589_nm": 1.92, "refractive_index_at_589_nm_by_polarisation": {"at 43° from c": 1.5, "at 35° from a": 2.03, "at 32° from b": 2.15}, "birefringence_at_long_wavelengths": 0.354, "birefringence_at_589_nm": 0.656, "abbe_number": null, "onset_of_direct_absorption_at_1_per_μm_eV": 1.38, "onset_above_band_gap_eV": 0.03, "onset_of_direct_absorption_at_10_per_μm_eV": 1.45, "direct_absorption_at_589_nm_per_μm": 0, "efficiency_of_an_ideal_solar_cell_0.5_μm_thick_by_direct_absorption_percent": 17.8}, "structure": {"cell": {"a": 5.792, "b": 6.796, "c": 6.821, "alpha": 99.77, "beta": 90.56, "gamma": 102.97}, "sites": [["Rb", "1a", 0, 0, 0], ["Mn", "1a", 0.7956, 0.3853, 0.6931], ["Se", "1a", 0.7516, 0.7843, 0.4267], ["Cl", "1a", 0.5174, 0.1343, 0.7842], ["Cl", "1a", 0.4728, 0.8472, 0.2327], ["Cl", "1a", 0.5541, 0.4123, 0.4243], ["Cl", "1a", 0.9524, 0.4768, 1.008], ["Cl", "1a", 0.9987, 0.1276, 0.4931], ["Cl", "1a", 1.0811, 0.6503, 0.6137]], "relaxed_in": "r²SCAN+U+rVV10 (U = 1.7 eV on Mn)", "starting_structure": "a calculated one from the Alexandria database"}, "ground_state": {"method": "r²SCAN+U+rVV10", "program": "dft", "energy_above_hull_meV_per_atom": 157, "magnetic_order": "ferromagnetic", "kind_of_order_is_decided_in_this_method": false}, "notes_on_the_results": {"notes": ["Every transition is moved up by 1.01 eV, which makes the least direct gap 1.38 eV, as in HSE06. The band gap in HSE06 is 1.35 eV, and without phonons nothing is absorbed between the two.", "The transition across r²SCAN+U+rVV10's least direct gap, at a point near k = (−0.31, 0.3, 0.18), is weak: its Kane energy 2|p|²/m is 0.04 eV, as a mean over polarisations. No transition at that point up to 3.0 eV higher has a mean Kane energy of 1 eV. But absorption is strong just above that gap, so the transition across the least direct gap doesn't describe the edge.", "The polarisations' onsets lie close together: their spread, from where one reaches 1 per μm to where all do, is 0.05 eV.", "Up to 8 eV, the mean ε₂, smoothed by 0.1 eV, has peaks of 2.8 at 1.5 eV, 1.1 at 4.1 eV, 6.0 at 4.9 eV and 1.7 at 7.7 eV.", "The mean index rises by 0.3501 from 656 to 486 nm, for an Abbe number of 2.6, which doesn't count, since the crystal absorbs at or near those wavelengths.", "Sunlight (AM1.5G) offers 34.8 mA/cm² above the band gap of 1.35 eV, of which a film 500 nm thick on a mirror, with no reflection at its front, absorbs 18.7. With only the radiative loss of a perfect absorber with that gap, a film's efficiency would be 17.8%. That is as uncertain as the absorption near the edge.", "The shift exceeds the gap that it corrects, so the strength of the absorption near the edge is uncertain. Where that absorption is strong, the index is uncertain too, even at long wavelengths. In a magnet one shift for all transitions is crude, and those within an ion's own shell, which colour many such crystals, are missing.", "The remaining notes are on the crystal's structure and ground state.", "The crystal's relaxation moved far from the starting structure.", "The magnetic order is undecided, since the lowest states are too close to rank with confidence."]}, "run_times": {"this_property": ["HSE06 single point with band energies (9 atoms, 36 k-points, bands at 8 k-points, spin-polarised): 70 s on 16 vCPUs (Intel Xeon).", "r²SCAN+U+rVV10 single point with independent-particle optics (9 atoms, 180 k-points, 90-point k-mesh for the optics, 94 bands, k·p interpolation between the k-points, spin-polarised): 75 s on 16 vCPUs (Intel Xeon).", "r²SCAN+U+rVV10 single point with independent-particle optics (9 atoms, 180 k-points, 1 k-point for the optics, 18 empty bands, spin-polarised): 2.3 min on 16 vCPUs (Intel Xeon).", "Together these used 76 vCPU-minutes."]}}